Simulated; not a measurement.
{"fragment": "CO2", "formula": "CO2", "face": "NiAl(100)", "about": "Part of a network of reactions for the thermal atomic layer deposition of NiAl on itself. The slab was cut from the crystal at rev-vdW-DF2's lattice (a = 2.881 Å), and is 8.6 Å thick, with its lowest 57% of atoms held and Al outermost. In rev-vdW-DF2 its surface energy is 26% above that of the lowest face that was tried, (110), at chemical potentials midway between those of the film's equilibria with its two neighbouring solids. In rev-vdW-DF2's tests of this slab with Cl, CO and an adatom, a finer k-mesh than the energies' moved an energy of adsorption by up to 0.02 eV (1.4%), a wider cell (where the site was the same) by 0.007 eV (0.4%), and more held layers by 0.03 eV (1.9%), where the percentages are of those energies' mean size.", "method": "Plane-wave PAW DFT. rev-vdW-DF2 made the structures and vibrations, from starts that learned potentials proposed, and r²SCAN+rVV10, optB88-vdW and RPBE are single points on those structures. optB88-vdW is close kin to rev-vdW-DF2, so their agreement shows little, and RPBE has no dispersion, so it binds large fragments too weakly. A star marks what is adsorbed. Each fragment is alone in its cell on a clean face, where a film that grows is crowded and rough. Energies are electronic, with no zero-point energy unless they say so. The slab is Al48Ni36, with its lowest 48 atoms held, in a cell of 1.00 nm² by 22.5 Å, with a dipole correction. Its k-mesh is 2×2 shifted for structures and 3×3 shifted for energies, which are extrapolated from a Gaussian smearing of 0.2 eV. Each energy had a search for lower electronic states. rev-vdW-DF2's also tested for a magnet, and the other methods have spin only where it found one. Free molecules and solids were relaxed in rev-vdW-DF2 too, in cells and meshes of their own, and each method has one cutoff for them and the slab. Atoms count as bonded within 1.22 times the sum of their covalent radii plus 0.1 Å, and hollows of different stacking aren't told apart. Wavenumbers are with the slab held still, so by the reduced mass the stretch of a bond to one of its atoms is too low, by up to about half where that atom is much the lighter.", "search": "The learned potential PET-MAD relaxed 112 starts, which were made by docking it at random sites. It then tried 64 changes to the lowest. Another learned potential relaxed 144 more starts. DFT relaxed 2 of the proposed structures.", "known_errors": ["Against 9 binding energies of H, O and small molecules on Ru, Rh and Ir, derived from measurements, the mean absolute error was 0.33 eV (29% of the mean size) in rev-vdW-DF2, 0.49 (43%) in r²SCAN+rVV10, 0.33 (29%) in optB88-vdW and 0.29 (25%) in RPBE. In rev-vdW-DF2, all of them were too strong. RPBE's error is mostly that of NH₃ and two alkanes, which it binds too weakly or not at all. In rev-vdW-DF2, 7 differences between them of over 0.2 eV (0.61 on average) were 25% off, and 100% had the right sign. So rev-vdW-DF2 missed our pass mark (0.2 eV and 25%, with differences under 50% off and 85% right in sign). Trends between faces are barely tested. No measured case had a halogen, a precursor or a large ligand, or was on Mo or a compound.", "A random 75 early fragments were searched again, about three times as hard and from another seed. In rev-vdW-DF2 that found a state over 0.1 eV lower (3% of a mean formation energy) in 6 of them, by at most 0.8 eV. The larger ones among them had had about 50 to 65 starts on PET-MAD, where later ones have 112."], "first_starts_that_became_something_else_on_PET-MAD": {"CO* + O*": 17}, "adsorption_energy_eV": {"reaction": "CO2(g) → CO2*", "rev-vdW-DF2": -2.13, "r²SCAN+rVV10": -2.4, "optB88-vdW": -2.22, "RPBE": -1.32, "range": "1.08 eV, 54% of their mean size (0.27 eV without RPBE)", "signs": "agree"}, "formation_energy_eV": {"reaction": "2 H2O(g) + CH4(g) → CO2* + 4 H2(g)", "rev-vdW-DF2": -0.14, "r²SCAN+rVV10": -0.08, "optB88-vdW": -0.35, "RPBE": 0.7, "range": "1.05 eV, 331% of their mean size (0.27 eV without RPBE)", "signs": "differ, but only by RPBE's"}, "desorption": {"about": "Whole, by detailed balance with an ideal gas, assuming that every collision sticks with no barrier, on 15 sites a nm². It may react sooner. The adsorbate's atoms vibrate harmonically on a rigid slab, with imaginary modes and those under 50 cm⁻¹ raised to that, which understates the entropy of what is loosely bound.", "°C": [200, 300, 400], "rev-vdW-DF2_zero_point_change_on_adsorbing_eV": 0.0, "free_energy_of_adsorption_at_10_Pa_eV": {"rev-vdW-DF2": [-0.93, -0.68, -0.43], "r²SCAN+rVV10": [-1.21, -0.95, -0.71], "optB88-vdW": [-1.02, -0.77, -0.52], "RPBE": [-0.12, 0.13, 0.38]}, "log10_rate_constant_per_s": {"rev-vdW-DF2": [-5.8, -1.9, 0.8], "r²SCAN+rVV10": [-8.8, -4.4, -1.3], "optB88-vdW": [-6.8, -2.8, 0.1], "RPBE": [2.8, 5.2, 6.9], "range": [11.6, 9.6, 8.2], "range_without_RPBE": [3.0, 2.5, 2.1]}}, "in_rev-vdW-DF2": {"bonded": "O to 1 Al (×2); C to 3 Al", "bonds_to_the_slab_Å": {"O1–Al(s)": [1.88], "C2–Al(s)": [2.02, 2.51, 2.51], "O3–Al(s)": [1.88]}, "own_bonds_Å": {"O1–C2": 1.31, "C2–O3": 1.31}, "bader_charge_e": -1.89, "bader_charges_e": {"O1": -1.32, "C2": 0.75, "O3": -1.32}, "work_function_eV": {"clean": 4.22, "with_it": 4.49}, "largest_move_of_a_slab_atom_Å": 0.15, "wavenumbers_cm-1": "138 191 266 356 395 493 737 1133 1239", "structure_Å": "O1 0.00 0.00 1.72; C2 0.81 -0.99 1.41; O3 0.43 -2.20 1.72; Al(s) -0.24 0.86 0.07; Al(s) 0.54 -3.09 0.07; Al(s) 2.22 -0.71 -0.01"}, "run_times": ["a search for a fragment's poses with the learned potential PET-MAD (87 atoms): 588 s on 16 vCPUs (AMD EPYC).", "relaxations with a learned potential, and not DFT (87 atoms): 8 s on one shared H100.", "rev-vdW-DF2 relaxation of a slab, 3 runs (84 to 87 atoms): 49 to 81 s each on 16 vCPUs (AMD EPYC, Intel Xeon).", "rev-vdW-DF2 single point on a slab, with a search for lower electronic states, 3 runs (84 to 87 atoms): 33 to 217 s each on 16 vCPUs (AMD EPYC, Intel Xeon).", "r²SCAN+rVV10 single point on a slab, with a search for lower electronic states, 2 runs (84 to 87 atoms): 131 to 330 s each on 16 vCPUs (AMD EPYC, Intel Xeon).", "optB88-vdW single point on a slab, with a search for lower electronic states, 2 runs (84 to 87 atoms): 44 to 46 s each on 16 vCPUs (AMD EPYC).", "RPBE single point on a slab, with a search for lower electronic states, 2 runs (84 to 87 atoms): 25 to 33 s each on 16 vCPUs (AMD EPYC).", "rev-vdW-DF2 force constants of an adsorbate by finite differences in the DFT code (87 atoms): 378 s on 16 vCPUs (Intel Xeon)."]}